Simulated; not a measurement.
{"formula": "Mg3Al2Si3O12", "space_group": "Ia-3d", "property": "the optical frequencies, with the atoms that move in each", "method": {"name": "lattice dynamics at Γ, starting from the crystal as relaxed in B3LYP", "program": "our DFT code", "run_in": "B3LYP", "as_run": ["Our DFT code calculated the vibrations at Γ by perturbation theory in B3LYP, for the relaxed crystal. The force constants come from a coarser k-mesh than usual, and are corrected by the change that r²SCAN shows between the two."], "in_general": "The harmonic frequencies at the zone centre of the primitive cell are calculated in the ground state's own method and magnetic order, for a metal or an insulator. They leave out the longitudinal shift, anharmonicity and the rest of the zone, so they can't show that a crystal is stable. Against 15 or more crystals' measurements, r²SCAN's and HSE06's highest frequency was typically 2 or 3% off, more if soft. Our DFT code gives the force constants, or VASP the forces on displaced atoms, from which our own scripts take them. The scripts impose the crystal's symmetry and the acoustic sum rule, and find the modes."}, "notes": ["Our DFT code calculated the vibrations at Γ by perturbation theory in B3LYP, for the relaxed crystal. The force constants come from a coarser k-mesh than usual, and are corrected by the change that r²SCAN shows between the two."], "values": {"lowest_optical_vibration_at_Γ_in_cm⁻¹": 79, "highest_vibration_at_Γ_without_the_longitudinal_shift_in_cm⁻¹": 1058}, "structure": {"cell": {"a": 11.518}, "sites": [["Mg", "24c", 0.125, 0, 0.25], ["Al", "16a", 0, 0, 0], ["Si", "24d", 0.375, 0, 0.25], ["O", "96h", 0.0329, 0.5493, 0.3465]], "relaxed_in": "B3LYP", "starting_structure": "a measured one from the Crystallography Open Database"}, "notes_on_the_results": {"notes": ["Optical vibrations at Γ in cm⁻¹, each with the element that has the largest share of its kinetic energy: 79 (×3, 81% Mg), 90 (×3, 91% Mg), 98 (×3, 80% Mg), 133 (×3, 57% O), 134 (×3, 88% Mg), 134 (73% O), 156 (×3, 72% Mg), 166 (×3, 76% O), 172 (×3, 75% Mg), 188 (×3, 60% O), 199 (×3, 66% O), 200 (×3, 68% Mg), 206 (×2, 46% Mg), 206 (×2, 58% O), 209 (×3, 61% O), 218 (×3, 54% O), 231 (65% Mg), 254 (×3, 43% O), 257 (×3, 80% Mg), 263 (×3, 79% O), 268 (×3, 84% O), 281 (×3, 51% O), 284 (×3, 62% O), 288 (×2, 76% Mg), 298 (73% O), 298 (82% Mg), 300 (×2, 95% O), 308 (54% O), 317 (×3, 81% Mg), 317 (×3, 63% O), 324 (×3, 42% O), 329 (×2, 60% O), 333 (×3, 64% O), 341 (×3, 51% O), 344 (×3, 74% O), 345 (×2, 67% O), 345 (×3, 83% O), 346 (×3, 79% O), 351 (100% O), 370 (×2, 78% O), 370 (57% O), 371 (×2, 88% O), 376 (×3, 71% O), 377 (×3, 58% O), 379 (×3, 87% O), 391 (82% O), 397 (×3, 61% O), 417 (×3, 48% Al), 428 (×2, 51% O), 441 (82% O), 445 (×3, 58% O), 448 (×3, 64% Al), 458 (62% O), 474 (×3, 84% O), 475 (×3, 91% O), 488 (×3, 89% O), 494 (×2, 47% O), 496 (×3, 65% O), 504 (×3, 74% O), 508 (67% Al), 512 (×3, 72% O), 522 (×2, 98% O), 524 (×3, 50% O), 526 (×3, 49% O), 551 (×2, 83% O), 561 (100% O), 571 (×3, 49% O), 573 (×3, 87% O), 586 (62% O), 599 (×3, 91% O), 627 (×3, 72% O), 631 (×2, 74% O), 645 (×3, 65% O), 649 (×3, 80% O), 658 (×2, 63% O), 665 (×3, 63% O), 705 (70% O), 840 (×3, 61% O), 855 (×3, 57% O), 860 (×3, 59% O), 860 (×2, 100% O), 863 (×3, 76% O), 880 (×3, 94% O), 890 (×3, 58% O), 890 (×3, 61% O), 902 (98% O), 904 (×2, 91% O), 904 (×3, 66% O), 921 (100% O), 928 (×2, 56% O), 929 (×2, 53% O), 945 (×3, 71% O), 962 (×3, 60% O), 964 (×3, 68% O), 1021 (65% O), 1037 (57% O), 1058 (×3, 61% O). In a polar crystal these are the transverse frequencies.", "Each element's frequency in cm⁻¹, if one of its atoms moved in every primitive cell, all in step, with the other atoms held, as a root mean square over sites and directions: Mg 251, Al 451, Si 663 and O 575. The root mean square of all the frequencies at Γ, with the three acoustic ones as zero, is 542 cm⁻¹."]}, "run_times": {"this_calculation": ["Our DFT code, B3LYP DFPT Γ-point phonons with their ground state (80 atoms, 2×2×2 k-mesh): 74 min on 32 vCPUs (Intel Xeon).", "Our DFT code, r²SCAN DFPT Γ-point phonons with their ground state, 2 runs (80 atoms): 51 s (2×2×2 k-mesh) and 2.5 min (3×3×3 k-mesh) on 16 vCPUs.", "Together these used 41 vCPU-hours."]}}